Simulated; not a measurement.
{"formula": "LiAg4Cl7", "space_group": "Cm", "property": "plasma frequency and Fermi velocity", "method": {"name": "r²SCAN", "program": "The DFT code and BoltzTraP2 26.3.1", "known_error": "In our tests on 28 metals, its plasma frequencies missed the measured ones by 13% in the median and were mostly too high, most of all in the magnets Fe and FeSn, at 1.7 and 2.6 times the measured."}, "notes": ["BoltzTraP2 interpolated the bands from 574 irreducible k-points. The sums over the Fermi surface are at 300 K, without spin–orbit coupling. The plasma frequency is Drude's, unscreened. All electrons are taken to have one mean free path λ, which isn't calculated. Correlations that make electrons heavier are left out.", "These are the figures of the magnetic order that is given, and can change much with that order.", "The remaining notes are on the crystal's structure and ground state.", "Without a U, r²SCAN can turn an insulating oxide or halide with moments into a metal.", "r²SCAN can give a metal moments that are too large, or that the real one lacks, and can choose the wrong order."], "caution": "Some of these results are doubtful; see the notes after them.", "structure": {"cell": {"a": 12.241, "b": 3.658, "c": 12.491, "beta": 104.93}, "sites": [["Li", "2a", 0, 0, 0], ["Ag", "2a", 0.1307, 0, 0.4423], ["Ag", "2a", 0.2306, 0, 0.8701], ["Ag", "2a", 0.4287, 0, 0.5984], ["Ag", "2a", 0.7982, 0, 0.1738], ["Cl", "2a", 0.0707, 0, 0.6666], ["Cl", "2a", 0.1862, 0, 0.2339], ["Cl", "2a", 0.4064, 0, 0.0945], ["Cl", "2a", 0.4866, 0, 0.3887], ["Cl", "2a", 0.6223, 0, 0.9558], ["Cl", "2a", 0.7799, 0, 0.5213], ["Cl", "2a", 0.8558, 0, 0.8246]], "relaxed_in": "r²SCAN", "starting_structure": "a calculated one from the Alexandria database"}, "values": {"plasma_frequency_eV": 1.69, "rms_fermi_velocity_1e5_m_per_s": 2.1, "resistivity_times_mean_free_path_1e-16_ohm_m2": 41.2, "lowest_plasma_frequency_eV": 0.26, "highest_plasma_frequency_eV": 2.86, "resistivity_times_mean_free_path_along_best_axis_1e-16_ohm_m2": 15.1, "resistivity_times_mean_free_path_along_worst_axis_1e-16_ohm_m2": 771, "spin_polarisation_of_current_percent": -22}, "ground_state": {"method": "r²SCAN", "program": "dft", "energy_above_hull_meV_per_atom": 47, "magnetic_order": "ferromagnetic", "kind_of_order_is_decided_in_this_method": false}, "notes_on_the_results": {"notes": ["The plasma frequency is 2.86 eV along b, 0.55 at 15° from a and 0.26 at 15° from the normal to the ab plane, with a root mean square of 1.69.", "The resistivity times λ is 15.1 × 10⁻¹⁶ Ω m² along b, 192 at 18° from a and 771 at 18° from the normal to the ab plane, with a harmonic mean of 41.2.", "The mean plasma frequency is 1.05 eV for the majority spin and 1.32 eV for the minority spin, which add in squares. In these sums the two spins have 0.10 and 0.46 states per eV and atom, with root-mean-square velocities of 3.14 and 1.80 × 10⁵ m/s. With one relaxation time, the current's spin polarisation is 22%, in favour of the minority spin.", "Its free electrons move almost only along one direction. Such a metal often opens a gap by a Peierls distortion, which needs a larger cell or less symmetry than the relaxation allows.", "The remaining notes are on the crystal's structure and ground state.", "The crystal's relaxation moved far from the starting structure.", "The magnetic order is undecided, since the lowest states are too close to rank with confidence."]}, "run_times": {"this_property": ["r²SCAN single point with band energies, 6 runs (12 atoms, 384 k-points, spin-polarised): from 61 s (bands at 287 k-points) to 2.4 min (bands at 241 k-points) on 16 vCPUs (Intel Xeon), summing to 9.4 min.", "BoltzTraP2, band interpolation and Boltzmann transport, 3 runs (12 atoms): from 4 s (8 bands, 241 irreducible k-points) to 5 s (8 bands, 574 irreducible k-points) on 4 vCPUs (Intel Xeon), summing to 14 s.", "Together these used 2.5 vCPU-hours."]}}